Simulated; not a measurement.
{"formula": "Tl6HgBr8", "space_group": "R-3", "property": "effective masses", "method": {"name": "r²SCAN+rVV10 without spin–orbit coupling or phonons, as the bare bands' conductivity masses, averaged over each edge's carriers at 300 K", "program": "The DFT code and BoltzTraP2 26.3.1", "known_error": "In our tests against HSE06 with spin–orbit coupling, r²SCAN's mean masses were 8% off for the electrons of 12 semiconductors and 13% off for the holes of nine, which were mostly too light."}, "notes": ["A carrier's mass is the harmonic mean over directions.", "The distance to the next band is the least at one k-point, among the states within 0.1 eV of the edge.", "A density-of-states mass gives the effective density of states at 300 K, and can lie under the conductivity mass where a band isn't parabolic.", "Spin–orbit coupling on its heavy atoms can change the masses markedly.", "Coordinates of k are in the reciprocal axes of the conventional cell.", "The remaining notes are on the crystal's structure and ground state.", "Without spin–orbit coupling, the gap in r²SCAN+rVV10 of a halide of Tl or Pb is typically about 10% too narrow."], "structure": {"cell": {"a": 9.637, "c": 18.973}, "sites": [["Tl", "18f", 0.0134, 0.3992, 0.9214], ["Hg", "3a", 0, 0, 0], ["Br", "6c", 0, 0, 0.335], ["Br", "18f", 0.0028, 0.2432, 0.0844]], "relaxed_in": "r²SCAN+rVV10", "starting_structure": "a calculated one from the Alexandria database"}, "values": {"electron_mass_mₑ": 0.82, "electron_masses_by_direction_mₑ": {"in the ab plane": 0.71, "along c": 1.2}, "electron_density_of_states_mass_mₑ": 0.72, "effective_density_of_conduction_states_at_300_K_per_cm3": 1.5e+19, "conduction_bottom_at": "zone-boundary point k = (0, 0, 1.5)", "distance_to_the_next_conduction_band_eV": 1.53, "hole_mass_mₑ": 1.4, "hole_masses_by_direction_mₑ": {"in the ab plane": 1.4, "along c": 1.3}, "hole_density_of_states_mass_mₑ": 4.4, "effective_density_of_valence_states_at_300_K_per_cm3": 2.3e+20, "valence_top_at": "near k = (0.23, 0.19, 1.16)", "distance_to_the_next_valence_band_eV": 0.05}, "ground_state": {"method": "r²SCAN+rVV10", "program": "dft", "energy_above_hull_meV_per_atom": 42, "magnetic_order": "none"}, "run_times": {"this_property": ["r²SCAN+rVV10 single point with band energies, 5 runs (15 atoms, 3×3×3 k-mesh): from 8 s (bands at 23 k-points) to 41 s (bands at 320 k-points) on 16 vCPUs (Intel Xeon), summing to 2.2 min.", "r²SCAN+rVV10 single point with band energies (15 atoms, 3×3×3 k-mesh, bands at 1 k-point): 13 s on 4 vCPUs (Intel Xeon).", "BoltzTraP2, band interpolation and Boltzmann transport (15 atoms, 5 bands, 442 irreducible k-points): 5 s on 4 vCPUs (AMD EPYC).", "Together these used 36 vCPU-minutes."]}}